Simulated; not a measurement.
{"formula": "HfRhSb", "space_group": "F-43m", "property": "surface energy and band edges", "of": {"face": "(1 1 0)", "termination": "HfRhSb, with HfRhSb at 2.21 Å beneath it as cut"}, "method": {"name": "r²SCAN on a slab, with HSE06 for the band edges that are marked so", "program": "dft", "known_error": "In our tests on ten faces, ionisation energies were on average 0.4 eV off in HSE06 and 0.8 in r²SCAN, and up to 1.1 and 1.7 too low (MgO), and seven faces' affinities 0.3 and 0.4 eV off on average, and up to 0.9 and 1.2; the surface energy is untested."}, "notes": ["The band edges are the crystal's own, and leave out the face's states in the gap.", "The cut breaks 14.4 Hf–Sb (3.13 Å), 7.2 Hf–Rh (2.71 Å) and 7.2 Rh–Sb (2.71 Å) bonds per nm², for the two new faces together.", "The slab is bare and stoichiometric. A learned potential (PET-OMat) chose its cut and starting positions, from which r²SCAN relaxed it, with its middle held. A reconstruction may have been missed.", "The values leave out spin–orbit coupling.", "The remaining notes are on the crystal's structure and ground state.", "The gap in r²SCAN is typically 20 to 30% too narrow, by our tests."], "caution": "The crystal's structure or ground state is in some doubt; see the notes after the results.", "values": {"surface_energy_J_per_m2": 1.74, "ionisation_energy_eV": 4.26, "electron_affinity_eV": 3.02, "ionisation_energy_hse06_eV": 4.31, "electron_affinity_hse06_eV": 2.84, "gap_at_face_eV": 0.27, "filled_surface_states_above_valence_top_eV": 0.18, "empty_surface_states_below_conduction_bottom_eV": 0.8, "tensile_surface_stress_averaged_over_directions_N_per_m": 1.7, "outer_atoms_move_out_from_slab_middle_A": {"Hf": -0.14, "Rh": -0.15, "Sb": 0.19}}, "structure": {"cell": {"a": 6.265}, "sites": [["Hf", "4a", 0, 0, 0], ["Rh", "4c", 0.25, 0.25, 0.25], ["Sb", "4b", 0.5, 0.5, 0.5]], "relaxed_in": "r²SCAN", "starting_structure": "a calculated one from the Open Quantum Materials Database", "slab": {"atoms": 30, "thickness_A": 22.2, "surface_cell": {"a": 4.43, "b": 6.26, "gamma": 90.0}}}, "ground_state": {"method": "r²SCAN", "program": "dft", "energy_above_hull_meV_per_atom": 0, "magnetic_order": "none"}, "notes_on_the_results": {"notes": ["The band edges in HSE06 rest on its gap for the crystal, of 1.47 eV. In our tests on eight semiconductors of Ru or Ir, HSE06's gaps were 0.3 eV wider than measured on average, and r²SCAN's were the nearer in six.", "The remaining notes are on the crystal's structure and ground state.", "Learned potentials relaxed some other structures of this formula and put them higher, and DFT didn't calculate them, so one may still be lower."]}, "run_times": {"this_property": ["The learned potential PET-OMat, first guess at the structure, which DFT may not use (3 atoms): 9 s on 4 vCPUs (AMD EPYC).", "The learned potential PET-OMat, screening and relaxations of candidate slabs, 3 runs (at most 128 atoms): from 24 s (1 face) to 61 s (7 faces) on 16 vCPUs (Intel Xeon), summing to 1.9 min.", "r²SCAN relaxation in a fixed cell, 9 runs (cell with vacuum): from 16 s (12 atoms, 81 k-points, 5 steps) to 78 s (42 atoms, 36 k-points, 4 steps) on 16 vCPUs, summing to 5.5 min.", "r²SCAN relaxation in a fixed cell, 2 runs (16 k-points, cell with vacuum, 5 steps): 21 s (12 atoms) and 46 s (15 atoms) on 4 vCPUs (AMD EPYC).", "r²SCAN single point, 14 runs: from 8 s (3 atoms, 175 k-points) to 84 s (6 atoms, 1,701 k-points) on 4 vCPUs (AMD EPYC), summing to 8.8 min.", "r²SCAN single point, 8 runs (cell with vacuum): from 23 s (30 atoms, 35 k-points) to 1.9 min (42 atoms, 81 k-points) on 16 vCPUs (AMD EPYC), summing to 7.0 min.", "r²SCAN single point with band energies, 2 runs (cell with vacuum): 56 s (30 atoms, 35 k-points, bands at 26 k-points) and 2.2 min (42 atoms, 81 k-points, bands at 16 k-points) on 16 vCPUs (AMD EPYC).", "r²SCAN single point with band energies, 2 runs (3 atoms, bands at 1 k-point): 5 s (5×5×5 k-mesh) and 6 s (6×6×6 k-mesh) on 4 vCPUs (AMD EPYC).", "HSE06 single point with band energies (3 atoms, 6×6×6 k-mesh, bands at 1 k-point): 14 s on 16 vCPUs (AMD EPYC).", "HSE06 single point, 4 runs (cell with vacuum): from 37 s (12 atoms, 25 k-points) to 5.1 min (30 atoms, 16 k-points) on 16 vCPUs (AMD EPYC), summing to 8.1 min.", "Together these used 7.6 vCPU-hours.", "These runs were for 4 cuts of its faces together."]}}